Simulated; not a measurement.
{"formula": "CuPdF5", "space_group": "Immm", "property": "dielectric response", "method": {"name": "PBEsol+U (U = 7 eV on Cu and 3.5 eV on Pd) perturbation theory, at 0 K, in its magnetic order", "program": "our DFT code", "known_error": "In our tests of PBEsol on magnetic insulators, nearly all with a U, the electronic permittivity was typically 17% above the measured one (17 crystals, whose mean errors ran from 5 to 40%), and the static one typically 15% off, mostly too high, and at worst by about 43% (19, many measured at room temperature), but no tested crystal had a moment on a 4d or 5d metal."}, "notes": ["The indices and the reflectance, at normal incidence, hold well below the gap and above the vibrations, and the polarisability is by Clausius and Mossotti's relation. A single permittivity is a mean over directions, and the single index and the reflectance follow from the mean electronic permittivity. The principal indices are listed lowest first, and the birefringence is their spread.", "Tensors have x along a and y in the plane of a and b, and a Born tensor is that of the atom at its site's listed position, with a row for each direction of the field. An element's sites are numbered in the structure's order.", "The listed frequencies are harmonic, at Γ and transverse, with each degenerate set given once, and a negative one is imaginary. Stability away from Γ wasn't calculated.", "The remaining notes are on the crystal's structure and ground state.", "r²SCAN can choose the wrong magnetic order, or give one to a crystal that really has none."], "caution": "Some of these results are doubtful; see the notes after them.", "values": {"static_permittivity": null, "electronic_permittivity": 4.08, "ionic_permittivity": null, "refractive_index": 2.02, "principal_refractive_indices": [1.743, 2.019, 2.261], "birefringence": 0.518, "reflectance_below_the_gap": 0.114, "electronic_polarisability_Å3_per_formula_unit": 11.4, "static_permittivity_tensor": null, "electronic_permittivity_tensor": [[5.11, 0, 0], [0, 3.04, 0], [0, 0, 4.08]], "born_charges_e": [{"site": "Cu", "mean": 2.54, "tensor": [[2.51, 0, 0], [0, 2.54, 0], [0, 0, 2.57]]}, {"site": "Pd", "mean": 2.93, "tensor": [[3.94, 0, 0], [0, 1.71, 0], [0, 0, 3.14]]}, {"site": "F1", "mean": -1.15, "tensor": [[-2.11, 0, 0], [0, -0.73, 0], [0, 0, -0.61]]}, {"site": "F2", "mean": -1.15, "tensor": [[-1.77, 0, 0], [0, -1.4, 0], [0, 0, -0.29]]}, {"site": "F3", "mean": -1.0, "tensor": [[-0.4, 0, 0], [0, -0.36, 0], [0, 0, -2.25]]}], "infrared_active_frequencies_cm-1": [103, 117, 119, 153, 155, 201, 224, 246, 324, 369, 590, 761], "permittivity_that_each_adds": null, "other_optical_frequencies_cm-1": [-49, 78, 105, 175, 411, 566], "highest_polar_longitudinal_frequency_cm-1": 784}, "structure": {"cell": {"a": 3.61, "b": 6.396, "c": 7.91}, "sites": [["Cu", "2a", 0, 0, 0], ["Pd", "2c", 0.5, 0.5, 0], ["F", "2b", 0, 0.5, 0.5], ["F", "4g", 0, 0.3105, 0], ["F", "4i", 0, 0, 0.2537]], "relaxed_in": "r²SCAN", "starting_structure": "a calculated one from the Alexandria database"}, "ground_state": {"method": "r²SCAN", "program": "our DFT code", "energy_above_hull_meV_per_atom": 63, "magnetic_order": "antiferromagnetic"}, "repeats": [{"of": "the dielectric response", "report": ["Where the record gives no value, any figure that this repeat has for it isn't a value either.", "VASP calculated the response to a field by perturbation theory, and the vibrations at Γ from displacements in PBEsol+U, for the crystal as our DFT code relaxed it, in its magnetic order.", "Electronic permittivity ε∞, with the ions held: 4.43 along a, 2.84 along b and 3.88 along c, with a mean of 3.71. Well below the gap and above the vibrations, the mean gives a refractive index of 1.927, and the birefringence is 0.419.", "Born charges in e, as means over directions: Cu +2.43, Pd +2.88 (principal values +1.76, +3.13 and +3.76), F1 −1.11 (principal values −1.89, −0.79 and −0.67), F2 −1.11 (principal values −1.68, −1.32 and −0.33), F3 −0.99 (principal values −2.13, −0.43 and −0.40).", "Static permittivity, with the ions free and the cell held: 7.13 along a, 7.59 along b and 10.0 along c, with a mean of 8.24. Of the 4.53 that the ions add to the mean, 1.66 comes from the vibration at 126 cm⁻¹ (kinetic energy 52% F and 47% Cu), 0.72 from that at 328 cm⁻¹ (80% F and 19% Pd) and 0.71 from that at 164 cm⁻¹ (55% F and 45% Cu). No mean frequency of the polar vibrations is given, since the lowest vibration came out imaginary.", "Optical vibrations at Γ, without the longitudinal shift, run from 23i to 760 cm⁻¹, and number 18. The lowest one's kinetic energy is 100% F, and the highest one's 79% F and 21% Cu. With the field that a long polar wave brings, the highest frequency in any direction is 782 cm⁻¹.", "The lowest frequency is too near zero to tell whether the crystal would distort, since for such a vibration a real one under 29 cm⁻¹ can't be told from an imaginary one.", "By site, the lowest vibration's kinetic energy is 68% F3 and 32% F2.", "VASP's response to a field is on a fixed k-mesh, and unlike our DFT code's has no test of its own error."]}], "notes_on_the_results": {"notes": ["In r²SCAN the gap is under 0.3 eV, so the crystal was relaxed again in PBEsol+U, with a U of 7 eV on Cu and 3.5 eV on Pd. These results are for that crystal, and the structure that is given is the one from which it began. The new cell is 2.9% larger, and its gap on the k-mesh is 1.28 eV.", "The least direct gap is only 1.28 eV in PBEsol+U, whose gaps are usually too narrow, so the electronic permittivity and the figures that grow with it may be too large. In our tests r²SCAN's ε∞ was 7% above measurement in GaAs, but 29% in Cu₂O, whose band edge has d states.", "The static permittivity is too unsure to count as a result. A vibration at Γ is imaginary, at 49i cm⁻¹, so in PBEsol+U the crystal would distort, unless zero-point motion or heat holds it. The ions' response holds only at a minimum. Moving the atoms along the vibration at 49i cm⁻¹ would lower the space group to C2/m. As calculated, the static permittivity would be 8.14 along a, 7.80 along b and 10.5 along c, with a mean of 8.80.", "The lowest optical vibration's kinetic energy is 100% F, and the highest one's 79% F and 21% Cu.", "By site, the lowest vibration's kinetic energy is 70% F3 and 30% F2.", "With so narrow a gap the electronic permittivity can be far off.", "The structure's symmetry forbids piezoelectricity.", "The remaining notes are on the crystal's structure and ground state.", "In its magnetic order, a distortion shifts atoms by up to 0.01 Å, which is averaged out in the structure that is given.", "Without a U, the gap in r²SCAN of a compound with moments on an open d shell can be several times too narrow."]}, "run_times": {"this_property": ["Our DFT code, PBEsol+U single point, 2 runs (28 atoms, 36 k-points, spin-polarised): 31 to 32 s each on 4 vCPUs (Intel Xeon).", "Our DFT code, PBEsol+U single point (28 atoms, 120 k-points, spin-polarised): 21 s on 16 vCPUs (Intel Xeon).", "Our DFT code, PBEsol+U search for the lowest filling of the orbitals (28 atoms, 8 k-points, spin-polarised, light settings): 97 s on 4 vCPUs (Intel Xeon).", "Our DFT code, PBEsol+U relaxation (28 atoms, 36 k-points, spin-polarised, 8 steps): 19 s on 16 vCPUs (Intel Xeon).", "Our DFT code, PBEsol+U single point with band energies, 2 runs (28 atoms, 120 k-points, spin-polarised): 60 s (bands at 66 k-points) and 66 s (bands at 4 k-points) on 16 vCPUs (Intel Xeon).", "Our DFT code, PBEsol+U DFPT Γ-point phonons, permittivity and Born charges with their ground state (28 atoms, 72 k-points, further k-points of its own for the field's response, spin-polarised): 15 min on 16 vCPUs (Intel Xeon).", "Together these used 5.0 vCPU-hours."]}}